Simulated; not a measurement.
{"step": "W(CH3)6* → W(CH3)5* + CH3*", "covered_by": "Cl*, 8 in the cell, or 6.4 a nm²", "face": "tetragonal WSi₂(112)", "about": "Part of a network of reactions for the thermal atomic layer deposition of WSi2 on itself. The slab was cut from the crystal at rev-vdW-DF2's lattice (a = 3.226, c = 7.858 Å), and is 8.4 Å thick, with its lowest 57% of atoms held and Si outermost. In rev-vdW-DF2 it had the lowest surface energy of 19 endings of 9 low-index faces that aren't polar, each in its smallest cell, at chemical potentials midway between those of the film's equilibria with its two neighbouring solids. In rev-vdW-DF2's tests of this slab with Cl, CO and an adatom, a finer k-mesh than the energies' moved an energy of adsorption by up to 0.005 eV (0.3%), a wider cell (where the site was the same) by 0.04 eV (2.4%), and more held layers by 0.09 eV (5.5%), where the percentages are of those energies' mean size. Its outer atoms shift off their symmetric places, in patterns that lie within 0.02 eV a cell of one another. The film is taken to be this form of the crystal, though it may grow in another, or be amorphous.", "method": "Plane-wave PAW DFT in our DFT code. rev-vdW-DF2 made the structures and vibrations, from starts that learned potentials proposed, and r²SCAN+rVV10, optB88-vdW and RPBE are single points on those structures. optB88-vdW is close kin to rev-vdW-DF2, so their agreement shows little. RPBE has no dispersion, so it binds large fragments too weakly, to the slab and to each other. A star marks what is adsorbed. Energies are electronic, with no zero-point energy unless they say so. PET-MAD ran with D3 dispersion. The slab is W24Si60, with its lowest 48 atoms held, in a cell of 1.24 nm² by 30 Å, with a dipole correction. Its k-mesh is 2×2 shifted for structures and 3×3 for energies, which are extrapolated from a Gaussian smearing of 0.2 eV. Each energy had a search for lower electronic states. rev-vdW-DF2's also tested for a magnet, and the other methods have spin only where it found one. In a bond or a structure the slab's atoms are marked (s) and the layer's (l), and z is from the slab's highest atom under the layer alone. Atoms count as bonded within 1.22 times the sum of their covalent radii plus 0.1 Å, and hollows of different stacking aren't told apart. Wavenumbers are with the slab held still, so by the reduced mass the stretch of a bond to one of its atoms is too low, by up to about half where that atom is much the lighter. The layer is held still too, so the stretch of a heavy atom's bond to one of its light atoms can be several times too low. The layer's copies are spectators, and whatever the equation names is added to them. Every structure has that same count, which stay whole on the slab but are arranged anew, and its energy is taken against the layer alone, as its own search arranged it, which needn't be the lowest way. What is added can squeeze the spectators into the rest of a small cell, which can cost more than on a wide face at this coverage. Only a metal atom that is added, bare or in a complex, may bond to spectators, and not if one of its ligands is their like. Any other bond to one counts as another species, and so as another step. Whether such a layer would form, or last at a process's temperature, isn't tested here. Each reactant and product is at its lowest found, in a cell of its own with the whole layer. But W(CH3)6* was sought by landing the free molecule, so a lower form may lie behind a barrier. A path may pass through such a form, and the values still count from the given one.", "the_layer_alone_in_rev-vdW-DF2": {"copies_by_their_bonds": {"Cl to 1 Si": 6, "Cl to 1 Si and 1 W": 2}, "it_rebuilds_the_face": "It moves atoms of the slab by up to about 1.3 Å."}, "search": "The learned potential PET-MAD began 18 scans and 40 guesses with the bonds half made, tried tops in 112 further arrangements of the spectators, and refined the lowest. DFT tried 3 of its lowest paths, and a lower one may exist. Moves between sites, of the spectators too, are taken to be faster than the step.", "known_errors": ["Against 15 barriers of small molecules on Ru, Rh, Ir and NiAl, derived from measurements (three are those of functionals that match molecular beams, one of them RPBE), the mean absolute error was 0.41 eV (46% of the mean size) in rev-vdW-DF2, 0.50 (55%) in r²SCAN+rVV10, 0.35 (39%) in optB88-vdW and 0.16 (18%) in RPBE. On average rev-vdW-DF2 put the 7 from the gas 0.56 eV (77%) too low, the 5 splittings on the surface 0.29 eV (31%) too low and the 3 recombinations 0.28 eV (22%) too high. In rev-vdW-DF2, 29 differences between them of over 0.2 eV (0.87 on average) were 58% off, and 86% had the right sign. So rev-vdW-DF2 missed our pass mark (0.2 eV and 25%, with differences under 50% off and 85% right in sign). RPBE met it. Trends between faces are barely tested. No measured case had a halogen, a precursor or a large ligand, or was on Mo or a silicide.", "In all 26 whole reactions that were checked against tabulated enthalpies (of metal halides, carbonyls and RuO₄), all four methods put the way from the gaseous precursor to the film too far uphill, by a mean 1.6 to 1.9 eV a molecule (47% to 57% of the mean size). Their spread doesn't show this error, and how it's shared among the steps is unknown.", "That check is of clean faces. Among spectators only two values were checked, water's binding among O on Ru and CO's barrier to burning among O on Rh (with 0.44 of a layer, against the measured 0.5), and the mean absolute error was 0.18 eV (20% of the mean size) in rev-vdW-DF2, 0.33 (37%) in r²SCAN+rVV10, 0.18 (21%) in optB88-vdW and 0.27 (30%) in RPBE. These are too few for a pass.", "A lower arrangement may exist. A fragment that is no step's reactant has seldom had such a start.", "Of 161 random states and tops on covered faces, a search twice as long from another seed found one lower by over 0.1 eV for 29 (18%), by 1.12 eV at most, and only a higher one for 25. It found one for 1 of the 2 that had none.", "In 14 random cases with no spin in the narrower cells, VASP's r²SCAN+rVV10 gave the saddles' heights over their two ends within 0.008 eV of this program's on average (1.0% of their mean size), and 0.04 eV at worst."], "outcome": "On the lowest proposed path DFT found no saddle, and its start relaxed straight to the products. The top is no stationary point: DFT relaxed it with its reacting coordinates held where PET-MAD's path was highest, and with springs on any other bond within the adsorbate that was about to part.", "top_above_the_reactants_eV": {"clean": {"rev-vdW-DF2": 0.11, "r²SCAN+rVV10": 0.05, "optB88-vdW": 0.17, "RPBE": 0.04}}, "top_above_the_free_molecule_eV": {"clean": {"rev-vdW-DF2": -0.48, "r²SCAN+rVV10": -0.55, "optB88-vdW": -0.56, "RPBE": 0.41}}, "rates": {"about": "By transition-state theory, at kT/h over the highest in free energy of the top and the two sides, with no tunnelling, diffusion or count of equivalent paths. Where two fragments meet, a constant is per site, and is to be multiplied by both coverages. The adsorbate's atoms vibrate harmonically on a rigid slab, with imaginary modes and those under 50 cm⁻¹ raised to that, which understates the entropy of what is loosely bound. They leave out the layer's own vibrations and the entropy of its arrangements. The products apart have no energy here, so no rise to them is counted.", "°C": [200, 300, 400], "from_the_gas": {"about": "Of an ideal gas that is trapped at every collision, and then either leaves or takes this step, on 15 sites a nm². It assumes a free way to where the path begins, which may be a ready hole in the layer, so the real chance may be orders of magnitude lower.", "collisions_per_site_and_s_at_10_Pa": [4900.0, 4400.0, 4100.0], "log10_chance_per_collision_if_the_way_in_is_free": {"rev-vdW-DF2": [-1.5, -2.0, -2.4], "r²SCAN+rVV10": [-0.5, -1.1, -1.5], "optB88-vdW": [0.0, -0.3, -0.7], "RPBE": [-18.5, -16.1, -14.3], "range": [18.5, 15.8, 13.6], "range_without_RPBE": [1.5, 1.7, 1.7]}}}, "in_rev-vdW-DF2": {"apart": {"W(CH3)6*": "it lies clear of the slab"}, "along_the_path": {"top": {"eV_against_the_top_on_the_structures_mesh": 0.0, "parting_W1–C14_Å": 3.56, "bonded": "C to 1 Si (×2)"}, "after": {"eV_against_the_top_on_the_structures_mesh": -0.71, "parting_W1–C14_Å": 5.21, "bonded": "C to 1 Si (×2)"}}, "at_the_top": {"bonds_to_the_slab_Å": {"C14–Si(s)": [1.9], "C18–Si(s)": [1.93]}, "own_bonds_Å": {"W1–C2": 2.07, "W1–C6": 2.1, "W1–C10": 2.14, "W1–C18": 2.56, "W1–H21": 2.01, "W1–C22": 2.11}, "bader_charge_e": -0.78, "bader_charges_e": {"W1": 1.76, "C2": -0.42, "C6": -0.37, "C10": -0.37, "C14": -0.72, "C18": -0.77, "C22": -0.33}, "work_function_eV": {"the_layer_alone": 5.46, "with_it": 4.44}, "moment_of_the_cell_μB": 1.28, "wavenumbers_cm-1": "22i 24 38 74 84 101 114 145 155 166 172 181 192 217 238 252 281 292 295 313 400 483 493 513 523 539 548 554 580 624 642 652 676 689 698 718 745 753 790 1142 1163 1178 1189 1202 1245 1331 1337 1351 1360 1365 1373 1385 1385 1389 1406 1408 1513 2679 2874 2898 2904 2908 2928 2932 2961 2968 2983 2987 2988 2989 2993 3006 3022 3022 3039", "to_the_nearest_spectators_Å": ["H15–Cl(l) 2.63", "H19–Cl(l) 2.75", "H4–Cl(l) 2.85"], "structure_Å": "W1 0.00 0.00 3.66; C2 1.84 -0.94 3.85; H3 2.52 -0.33 4.45; H4 2.31 -1.10 2.86; H5 1.70 -1.92 4.34; C6 0.16 1.92 2.85; H7 1.26 2.08 2.95; H8 -0.34 2.70 3.44; H9 -0.09 2.07 1.79; C10 -1.72 -0.77 4.69; H11 -1.95 -1.82 4.42; H12 -1.63 -0.70 5.78; H13 -2.59 -0.16 4.37; C14 0.51 -2.86 1.61; H15 1.59 -2.72 1.69; H16 0.34 -3.89 1.26; H17 0.07 -2.80 2.62; C18 -1.41 -0.64 1.62; H19 -1.33 0.45 1.59; H20 -2.48 -0.86 1.45; H21 -1.30 -1.13 2.63; C22 0.31 0.95 5.53; H23 1.19 1.62 5.46; H24 0.48 0.21 6.34; H25 -0.56 1.56 5.79; Si(s) -0.30 -1.63 0.40; Cl(l) 3.79 -4.15 1.45; Cl(l) -2.86 2.73 1.42; Cl(l) 4.85 -0.56 1.68"}}, "notes": ["Past the top further bonds part, to give W(CH3)4* + 2 CH3*, so the path doesn't end at the equation's products.", "In RPBE the reactant lies above the free molecule at this structure, so barriers and rates from that state mean little there."], "doubts": ["The barrier to getting through the layer from the gas has no estimate here, and may be what limits this step.", "Some of these results are doubtful; see the notes after them."], "notes_on_the_results": {"doubts": ["W(CH3)6*, with the layer, moves an atom of the slab by about 1.35 Å, so it doesn't simply lie on the face as that was cut.", "In rev-vdW-DF2 1 of 4 starts of W(CH3)6* didn't stay as they were. The lowest of those became W(CH3)4* + 2 CH3*, 0.73 eV below the given state, which may be short-lived.", "The top, with the layer, moves an atom of the slab by about 1.83 Å, so it doesn't simply lie on the face as that was cut."]}, "run_times": ["a search for a fragment's layers with the learned potential PET-MAD (102 atoms): 2,910 s on 16 vCPUs (AMD EPYC).", "anneals by molecular dynamics, and relaxations with a learned potential, and not DFT (92 atoms): 104 s on one shared H100.", "relaxations with a learned potential, and not DFT (92 atoms): 2 s on one shared H100.", "rev-vdW-DF2 relaxation of a slab in our DFT code, 5 runs (92 atoms): 60 to 85 s each on 16 vCPUs (AMD EPYC).", "rev-vdW-DF2 single point on a slab in our DFT code, with a search for lower electronic states, 3 runs (92 atoms): 25 to 503 s each on 16 vCPUs (AMD EPYC).", "a search for a fragment's poses with the learned potential PET-MAD (109 atoms): 964 s on 16 vCPUs (AMD EPYC).", "a search for a step's saddles with the learned potential PET-MAD, 2 runs (109 to 117 atoms): 1,979 to 3,238 s each on 16 vCPUs (AMD EPYC, Intel Xeon).", "a search for a fragment's poses among spectators with the learned potential PET-MAD (117 atoms): 1,968 s on 16 vCPUs (AMD EPYC).", "rev-vdW-DF2 search for a saddle and its ends in our DFT code, with the learned potential PET-MAD choosing the steps (117 atoms): 2,728 s on 16 vCPUs (AMD EPYC).", "r²SCAN+rVV10 single point on a slab in our DFT code, with a search for lower electronic states (92 atoms): 133 s on 16 vCPUs (AMD EPYC).", "optB88-vdW single point on a slab in our DFT code, with a search for lower electronic states (92 atoms): 37 s on 16 vCPUs (AMD EPYC).", "RPBE single point on a slab in our DFT code, with a search for lower electronic states (92 atoms): 67 s on 16 vCPUs (AMD EPYC).", "rev-vdW-DF2 single point on a slab in our DFT code, with a search for lower electronic states (117 atoms): 269 s on 32 vCPUs (Intel Xeon).", "r²SCAN+rVV10 single point on a slab in our DFT code, with a search for lower electronic states (117 atoms): 834 s on 32 vCPUs (Intel Xeon).", "optB88-vdW single point on a slab in our DFT code, with a search for lower electronic states (117 atoms): 251 s on 32 vCPUs (Intel Xeon).", "RPBE single point on a slab in our DFT code, with a search for lower electronic states (117 atoms): 155 s on 32 vCPUs (Intel Xeon).", "rev-vdW-DF2 force constants of an adsorbate by finite differences in our DFT code, 5 runs (117 atoms): 722 to 2,654 s each on 16 vCPUs (AMD EPYC, Intel Xeon)."]}